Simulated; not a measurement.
{"material": "amorphous Sn₇₃Al₁₅Ga₁₂ oxide", "family": "amorphous oxide semiconductors", "design": {"base": "Sn", "second": "Ga", "second_percent": 12, "third": "Al", "third_percent": 15, "fourth": null, "fourth_percent": 0}, "nominal_atomic_percent": {"Al": 5.24, "Ga": 4.19, "O": 65.1, "Sn": 25.48}, "method": "One cell of this glass, which learned potentials quenched from the melt and DFT then relaxed. One cell's values scatter about the glass's. Springs kept the hot anions from pairing. So fast a quench leaves more disorder than a real glass has, and the composition may really crystallise or unmix. VASP then calculated the cells in r²SCAN+rVV10 at one k-point, without spin. A cell counts as relaxed if no force is over 0.15 eV/Å. A learned potential proposes how the ions follow a strain or a field, and directions in which it slides are pinned. That can leave one cell's modulus a fifth too high. The moduli are Voigt's averages, an upper bound. Neighbours are counted within 1.32 times the cation's usual distance to its three nearest anions, and their means are over the cations. The mean bond length averages each kind of bond's median. The formation energy is from the elements' crystals and molecules, whose runs had their own cutoff and k-meshes, with no correction. The electrons' responses are plain r²SCAN's. The spectrum is of independent electrons on a finer mesh, with the empty bands raised by HSE06's shift. Tauc's line is fitted where α is 30,000 to 200,000 per cm, and no gap is given where it ends well below the cells' lowest transitions. The index is at 633 nm, from ε∞ in a finite field, with that spectrum's dispersion.", "check_against_measurements": {"summary": "Against measurements on dense films and bulk glasses of oxides and oxynitrides, this method's mean error, and its root-mean-square error in a change, were: density 1% low and 5% (45 cases); Young's modulus 18% low and 21% (29 cases); index 1% high and 3% (34 cases); dielectric constant κ 3% low and 37% (76 cases); Tauc gap 13% low and 23% (31 cases, and 1 with no value). Over amorphous materials of all sorts, they were 1% high and 2% for 50 bond lengths, and 1% high and 13% for 53 coordination numbers. No formation energy or thermal conductivity was compared.", "properties": {"density": {"bar": "met", "least_change_taken_as_resolved": "12%"}, "Young's modulus": {"bar": "missed, with an error in a change of 21% (23% among films), against a bar of 11% and 64% for predicting no change", "least_change_taken_as_resolved": "26%"}, "refractive index": {"bar": "missed, with an error in a change of 4.1% among films, against a bar of 3.5% and 19% for predicting no change", "least_change_taken_as_resolved": "7%"}, "dielectric constant κ": {"bar": "missed, with an error in a change of 37% (45% among films), against a bar of 15% and 90% for predicting no change", "least_change_taken_as_resolved": "57%"}, "mean bond length": {"bar": "missed, with an error in a change of 2.7% among films, against a bar of 2% and 22% for predicting no change", "least_change_taken_as_resolved": "4%"}, "mean coordination number": {"bar": "missed, with an error in a change of 13% (15% among films), against a bar of 10% and 69% for predicting no change", "least_change_taken_as_resolved": "17%"}}}, "atoms_in_the_cell": {"Al": 6, "Ga": 4, "O": 65, "Sn": 25}, "density_g_per_cm3": 6.257, "youngs_modulus_gpa": 149.715, "mean_coordination": 5.629, "mean_bond_length_angstrom": 2.019, "formation_energy_ev_per_atom": -1.982, "bulk_modulus_gpa": 142.583, "shear_modulus_gpa": 56.496, "failures": [], "structure_from_the_learned_potential": {"cubic_cell_side_angstrom": 10.6, "positions_angstrom": {"Al": [[6.987, 4.472, 2.268], [4.615, 4.389, 10.404], [6.604, 10.005, 9.479], [3.24, 7.34, 1.862], [4.417, 8.892, 4.247], [9.328, 0.012, 9.335]], "Ga": [[8.654, 3.613, 4.824], [2.695, 0.08, 2.745], [5.185, 8.09, 7.025], [7.213, 6.485, 4.799]], "O": [[9.602, 2.128, 5.345], [6.492, 9.939, 0.688], [10.257, 2.096, 2.423], [0.776, 6.818, 8.296], [3.473, 7.667, 5.313], [3.688, 7.396, 7.943], [6.63, 1.572, 5.988], [5.982, 7.559, 3.789], [1.242, 0.959, 5.395], [3.211, 3.308, 0.779], [8.527, 6.566, 8.17], [7.441, 3.612, 8.984], [3.518, 5.217, 6.721], [5.401, 9.438, 5.798], [10.256, 2.808, 10.064], [3.485, 10.498, 4.454], [10.132, 4.33, 3.945], [3.99, 0.616, 1.259], [7.667, 0.868, 3.191], [8.93, 7.185, 5.351], [6.537, 2.305, 0.781], [3.112, 5.911, 2.818], [3.266, 8.792, 2.801], [5.289, 0.539, 8.807], [2.111, 1.894, 2.799], [6.239, 6.689, 6.471], [10.24, 0.857, 7.99], [2.674, 9.668, 7.353], [10.131, 10.217, 4.103], [8.185, 9.3, 9.033], [3.371, 5.712, 10.275], [0.901, 4.557, 1.277], [10.437, 9.17, 9.793], [3.265, 9.427, 9.972], [1.627, 0.938, 10.509], [5.736, 9.901, 3.284], [8.013, 4.986, 5.887], [4.539, 3.056, 9.131], [7.861, 5.907, 2.997], [5.81, 8.54, 8.773], [7.502, 7.226, 0.475], [5.648, 5.633, 9.356], [5.89, 3.806, 6.934], [8.441, 4.143, 1.281], [0.245, 6.981, 2.881], [1.119, 6.39, 5.684], [5.401, 4.592, 1.457], [0.359, 8.85, 6.037], [10.071, 6.265, 0.145], [0.946, 10.021, 2.021], [8.318, 9.909, 6.124], [2.379, 3.925, 4.149], [9.129, 0.649, 0.424], [4.896, 2.211, 3.283], [1.721, 4.037, 9.029], [7.161, 3.469, 3.771], [4.043, 2.272, 6.151], [9.682, 4.263, 7.605], [4.837, 4.751, 4.263], [1.937, 7.468, 0.624], [4.86, 7.56, 1.106], [7.719, 1.058, 9.052], [2.572, 1.598, 8.133], [8.586, 8.877, 2.639], [1.356, 3.273, 6.474]], "Sn": [[6.948, 5.307, 7.824], [8.309, 2.598, 10.56], [6.284, 2.175, 8.078], [1.155, 2.553, 1.038], [9.454, 0.213, 2.343], [10.096, 8.226, 4.152], [2.98, 0.595, 6.245], [4.519, 7.369, 9.755], [1.343, 5.748, 10.121], [1.481, 9.388, 0.227], [3.02, 5.715, 4.876], [5.881, 0.89, 1.974], [3.56, 0.877, 9.83], [1.989, 7.872, 6.906], [3.149, 3.539, 7.563], [9.825, 5.432, 2.156], [0.296, 2.827, 8.124], [3.775, 3.869, 2.62], [6.939, 10.484, 4.896], [10.101, 0.17, 6.06], [6.699, 8.238, 1.966], [9.981, 6.015, 6.771], [5.575, 3.062, 5.027], [8.944, 7.629, 9.828], [0.812, 2.687, 4.352]]}}, "structure_relaxed_by_dft": {"cubic_cell_side_angstrom": 10.569, "positions_angstrom": {"Al": [[6.951, 4.21, 2.188], [4.585, 4.303, 10.453], [6.644, 9.891, 9.549], [3.266, 7.344, 1.847], [4.406, 8.918, 4.229], [9.366, 0.055, 9.33]], "Ga": [[8.689, 3.651, 5.008], [2.731, 0.105, 2.715], [5.287, 8.197, 7.093], [6.661, 6.171, 4.692]], "O": [[9.578, 2.029, 5.312], [6.532, 9.882, 0.779], [10.299, 2.089, 2.432], [0.818, 6.78, 8.266], [3.403, 7.748, 5.265], [3.696, 7.636, 7.935], [6.63, 1.658, 6.122], [5.76, 7.63, 3.824], [1.28, 0.942, 5.356], [3.123, 3.351, 0.761], [8.505, 6.468, 8.152], [7.588, 3.576, 8.798], [3.285, 5.412, 6.718], [5.301, 9.581, 5.911], [10.235, 2.892, 9.92], [3.425, 10.446, 4.437], [10.08, 4.335, 3.943], [4.08, 0.703, 1.313], [7.767, 0.84, 3.246], [8.691, 6.727, 5.242], [6.795, 2.453, 1.145], [3.12, 5.9, 2.768], [3.327, 8.819, 2.717], [5.382, 0.352, 8.717], [2.191, 1.954, 2.779], [6.131, 6.689, 6.505], [10.162, 0.934, 7.93], [2.15, 9.775, 7.251], [10.306, 9.984, 4.085], [8.23, 9.315, 8.955], [3.369, 5.614, 10.085], [0.892, 4.523, 1.247], [10.478, 9.176, 9.717], [3.398, 9.475, 9.945], [1.733, 1.006, 10.342], [5.714, 10.005, 3.425], [7.269, 4.572, 5.877], [4.878, 2.725, 9.637], [7.472, 5.916, 2.89], [5.95, 8.37, 8.858], [7.584, 7.229, 0.418], [5.664, 5.537, 9.424], [5.349, 3.72, 7.265], [8.466, 4.246, 1.2], [0.089, 7.02, 2.841], [1.104, 6.43, 5.557], [5.311, 4.523, 1.518], [0.002, 8.535, 6.239], [10.107, 6.269, 0.093], [1.025, 10.094, 1.902], [8.339, 9.774, 5.96], [2.354, 3.992, 4.132], [9.266, 0.672, 0.469], [5.001, 2.3, 3.318], [1.671, 4.022, 8.838], [7.271, 3.407, 3.76], [3.881, 2.392, 5.733], [9.581, 4.302, 6.928], [4.946, 4.937, 4.401], [2.042, 7.466, 0.532], [4.889, 7.436, 1.094], [7.721, 1.085, 9.218], [3.032, 1.653, 8.026], [8.446, 8.821, 2.753], [1.341, 3.211, 6.388]], "Sn": [[6.822, 5.259, 7.814], [8.363, 2.617, 10.535], [6.259, 2.114, 8.183], [1.182, 2.519, 0.989], [9.52, 0.182, 2.403], [9.733, 8.072, 4.214], [3.06, 0.606, 6.216], [4.517, 7.288, 9.723], [1.372, 5.688, 10.067], [1.582, 9.416, 0.128], [2.984, 5.802, 4.794], [5.972, 0.88, 2.046], [3.742, 0.958, 9.857], [1.998, 7.854, 6.846], [3.15, 3.582, 7.307], [9.814, 5.403, 2.131], [0.121, 2.966, 7.934], [3.719, 3.756, 2.641], [6.907, 10.566, 4.954], [10.171, 0.065, 6.047], [6.719, 7.95, 2.016], [9.999, 6.255, 6.75], [5.678, 3.191, 5.103], [8.995, 7.626, 9.73], [0.812, 2.674, 4.329]]}}, "run_times": ["melt and quench on the learned potential PET-MAD-S 1.6 (with VASP's single points, to correct its pressure), 6 runs (98 to 103 atoms): 2,578 to 5,534 s each on 16 vCPUs (AMD EPYC, Intel Xeon).", "r²SCAN+rVV10 relaxation in VASP, 6 runs (98 to 103 atoms): 619 to 3,054 s each on 16 vCPUs (AMD EPYC, Intel Xeon).", "r²SCAN response to a field in VASP, 4 runs (98 to 103 atoms): 1,262 to 5,034 s each on 16 vCPUs (AMD EPYC, Intel Xeon).", "r²SCAN+rVV10 force constants in VASP, 4 runs (98 to 103 atoms): 802 to 1,887 s each on 16 vCPUs (AMD EPYC, Intel Xeon).", "r²SCAN+rVV10 elastic constants in VASP, with no result: 1,158 s on 16 vCPUs (AMD EPYC).", "HSE06 levels in VASP, 4 runs (98 to 103 atoms): 207 to 422 s each on 16 vCPUs (AMD EPYC, Intel Xeon).", "r²SCAN optical spectrum in VASP, 4 runs (98 to 103 atoms): 994 to 2,255 s each on 16 vCPUs (AMD EPYC, Intel Xeon).", "r²SCAN+rVV10 elastic constants in VASP, 5 runs (98 to 103 atoms): 1,340 to 2,762 s each on 16 vCPUs (AMD EPYC)."]}